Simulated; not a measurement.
{"formula": "Ag2GeS3", "space_group": "Cmc2_1", "property": "quasiparticle band gap", "method": {"name": "G₀W₀ from r²SCAN with the DFT code's correction for the incomplete basis, without phonons or spin–orbit coupling, but for the values that name the coupling", "program": "The DFT code, with the basis correction from", "known_error": "In our tests on 29 compounds of Ag, G₀W₀ from r²SCAN with the basis correction and the self-energy's diagonal alone missed 16 measured band gaps by 0.2 eV on average (by 7% in the median) and by 0.4 at worst, and was too wide in 4 and too narrow in 12. It lay from 0.27 eV below to 0.70 eV above the 13 measured optical gaps, which excitons can lower, and differed from them by 9% in the median. Spin–orbit coupling was included in those tests."}, "notes": ["For the gap with spin–orbit coupling, each band edge is moved as the coupling moves it in r²SCAN.", "Excitons absorb light below this gap: by some tens of meV in a covalent semiconductor, by up to several tenths of an eV in an oxide, and by 1 to 4 eV where molecular ions or separate groups, such as NO₂⁻ or VO₄³⁻, hold them.", "Coordinates of k are in the reciprocal axes of the conventional cell."], "caution": "The crystal's structure or ground state is in some doubt; see the notes after the results.", "structure": {"cell": {"a": 11.814, "b": 7.04, "c": 6.451}, "sites": [["Ag", "8b", 0.1549, 0.1475, 0], ["Ge", "4a", 0, 0.3407, 0.4713], ["S", "4a", 0, 0.3592, 0.8348], ["S", "8b", 0.1565, 0.1956, 0.3889]], "relaxed_in": "r²SCAN", "starting_structure": "a calculated one from the Materials Project"}, "values": {"band_gap_eV": 1.89, "gap_type": "indirect", "valence_top_at": "zone-boundary point k = (1, 0, 0)", "conduction_bottom_at": "Γ", "least_direct_gap_eV": 1.99, "least_direct_gap_at": "Γ", "numerical_error_eV": 0.25, "quasiparticle_weight_at_valence_top": 0.75, "quasiparticle_weight_at_conduction_bottom": 0.78, "gap_between_the_same_states_in_r²SCAN_eV": 0.96, "gap_between_the_same_states_with_bare_exchange_eV": 7.9, "band_gap_with_spin_orbit_eV": 1.88, "least_direct_gap_with_spin_orbit_eV": 1.95}, "measured": ["Measured: band gap 1.98 eV (optical absorption edge).", "Measured: band gap 2.04 eV (powder, UV-vis diffuse reflectance).", "Measured: smallest direct gap 2.13 eV (powder, UV-vis diffuse reflectance)."], "ground_state": {"method": "r²SCAN", "program": "dft", "energy_above_hull_meV_per_atom": 5, "band_gap_eV": 0.94, "magnetic_order": "none"}, "notes_on_the_results": {"notes": ["On 64 k-points, with the screening and the empty bands cut off at 100 eV, G₀W₀'s gap is an unconverged 1.58 eV between the final edge states. Extrapolating the mesh, from 27 and 64 points, changes that by +0.02 eV. The DFT code's own correction for the incomplete basis, taken from two further runs on that finer mesh, one without it and one with it and with the program's own choice of bands and screening cutoff, changes it by +0.28 eV. The numerical error is about ±0.25 eV, mostly from the basis. The basis's share of that error isn't measured for this crystal, but is taken as 40% of the correction, and at least 0.25 eV.", "The compact d levels of Ag converge very slowly with the basis in GW, so where they form a band edge, the gap rests on the DFT code's correction for that basis, and may be off by a few tenths of an eV.", "Spin–orbit coupling changes r²SCAN's gap by under 0.02 eV.", "As is usual, this G₀W₀ takes only the self-energy's diagonal, and linearises the quasiparticle equation. The weights Z are from the runs without the basis correction.", "The DFT code gives the quasiparticle levels and their correction for the basis, and our own scripts extrapolate them in k-points and interpolate them onto a denser mesh of k-points.", "The remaining notes are on the crystal's structure and ground state.", "The crystal lies 5 meV per atom above another structure of this formula, one from our own calculations in space group Cc."]}, "run_times": {"this_property": ["G₀W₀@r²SCAN quasiparticle energies with their ground state (12 atoms, 3×3×3 k-mesh, 679 bands, 100 eV screening cutoff): 26 s on 16 vCPUs (AMD EPYC).", "G₀W₀@r²SCAN quasiparticle energies with their ground state (12 atoms, 64 k-points, 679 bands, 100 eV screening cutoff): 67 s on 60 vCPUs (Intel Xeon).", "r²SCAN single point with band energies, 2 runs (12 atoms, 96 k-points): 18 s (bands at 2 k-points) and 20 s (bands at 18 k-points) on 4 vCPUs (AMD EPYC).", "G₀W₀@r²SCAN quasiparticle energies without the basis correction, with their ground state (12 atoms, 64 k-points, 679 bands, 100 eV screening cutoff): 3.6 min on 4 vCPUs (Intel Xeon).", "G₀W₀@r²SCAN quasiparticle energies with the basis correction, with their ground state (12 atoms, 64 k-points, 415 bands, 100 eV screening cutoff): 4.3 min on 4 vCPUs (Intel Xeon).", "r²SCAN+SOC single point with band energies (12 atoms, 72 k-points, with a search for the band edges over many further k-points): 24 s on 16 vCPUs (Intel Xeon).", "Together these used 1.9 vCPU-hours."]}}